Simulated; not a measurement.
{"formula": "SnTeSe4", "space_group": "P2/m", "property": "Bader charges", "method": {"name": "r²SCAN+rVV10, with Bader's analysis of the density", "program": "our DFT code", "known_error": "In our tests on over 100 crystals, our DFT code's and VASP's mean charges of an element differed by 0.01 e in the median, and by about 0.3 e at most, in perchlorates, where our DFT code's match a calculation with all the electrons."}, "notes": ["Sites are numbered by element in the order of the structure's list, and are given only where an element's atoms differ by 0.05 e or more.", "A Bader charge is not an oxidation state: in a salt it's usually smaller, and in an alloy it also counts how the atoms share the space.", "Our own script averages the atoms' charges, and gives any maximum of the density on a bond between two like atoms of a non-metal or metalloid to those atoms.", "Electrons between the atoms, as in an electride, count as an atom's unless the density has a maximum there.", "The values leave out spin–orbit coupling."], "caution": "The crystal's structure or ground state is in some doubt; see the notes after the results.", "structure": {"cell": {"a": 6.713, "b": 3.881, "c": 6.655, "beta": 109.32}, "sites": [["Sn", "1a", 0, 0, 0], ["Te", "1e", 0.5, 0.5, 0], ["Se", "2m", 0.2383, 0, 0.7379], ["Se", "2n", 0.2399, 0.5, 0.2545]], "relaxed_in": "r²SCAN+rVV10", "starting_structure": "a calculated one from the Alexandria database"}, "values": {"mean_charges_e": {"Sn": 1.35, "Te": 0.9, "Se": -0.56}, "charges_of_unlike_sites_e": {"Se1": -0.52, "Se2": -0.6}, "mean_basin_volumes_Å3": {"Sn": 17.0, "Te": 21.8, "Se": 31.2}}, "ground_state": {"method": "r²SCAN+rVV10", "program": "our DFT code", "energy_above_hull_meV_per_atom": 19, "magnetic_order": "none"}, "notes_on_the_results": {"notes": ["The remaining notes are on the crystal's structure and ground state.", "The ground state's bands, in r²SCAN+rVV10, touch or overlap only slightly, and that functional can close a real gap."]}, "run_times": {"this_property": ["Our DFT code, r²SCAN+rVV10 single point with Bader charges (6 atoms, 560 k-points): 13 s on 16 vCPUs (AMD EPYC)."]}}